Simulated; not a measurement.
{"formula": "Cs3Gd(PO4)2", "space_group": "P2_1", "property": "orbital make-up of the electronic states", "method": {"name": "r²SCAN, with Löwdin's projections of the states", "program": "our DFT code", "known_error": "In our tests on 61 crystals, our DFT code and VASP agreed within 0.05 eV on a centre and 1 point on a share nine times in ten, but another choice of orbitals often changes a share by 10 to 60% of itself, and typically moves a centre by 0.1 eV, or by 0.3 for an early metal's d and 0.7 for a metal's p."}, "notes": ["Our DFT code projects the states on free atoms' orbitals, made orthogonal by Löwdin's method, and our own script averages over energy, so counts and shares are approximate.", "A shell's centre is the mean energy of the middle 80% of its filled states, over all its element's atoms, and its marks are the means around their 10% and 90% points. Its count includes its share of the bonds, so a formally empty shell has one too.", "What a shell has below the lowest energy that is counted, as in the 2s bands of N, O and F, is left out, so its count can be short.", "r²SCAN puts Gd's filled 4f states about 3 eV too high, and its empty ones too low.", "Energies are from the valence-band top, and states are counted down to −12 eV, or −17 for Cs 5p. A shell may have gaps between its marks, so its centre is a mean and needn't be a level. Weight in a distant band can pull a mark far out, and the centre too.", "The shares of the highest filled and the lowest empty state are means over any states that are degenerate with them. Those within 0.3 eV can differ, since a flatter band nearby can outweigh that state.", "The rest of the states lies in shells that aren't named, such as most elements' outer s, or in no orbital, as between the atoms. Most metals' empty p shells aren't projected on, so their neighbours' counts and shares take in part of that weight.", "The empty d shell of Cs isn't projected on, so the other atoms' shares take in part of that weight.", "The d shell of Gd is wide enough to take in part of the neighbours' states, so its weight in the filled states can be too high.", "These states are calculated without spin–orbit coupling, which would split Cs 5p and Gd 4f.", "The remaining notes are on the crystal's structure and ground state.", "The gap in r²SCAN is typically 20 to 30% too narrow, by our tests.", "r²SCAN can choose the wrong magnetic order, or give one to a crystal that really has none."], "caution": "The crystal's structure or ground state is in some doubt; see the notes after the results.", "structure": {"cell": {"a": 10.355, "b": 10.429, "c": 10.615, "beta": 107.8}, "sites": [["Cs", "2a", 0.0102, 0, 0.2942], ["Cs", "2a", 0.0324, 0.3519, 0.1677], ["Cs", "2a", 0.2719, 0.0662, 0.0657], ["Cs", "2a", 0.2849, 0.4807, 0.5211], ["Cs", "2a", 0.3314, 0.599, 0.9571], ["Cs", "2a", 0.4751, 0.9006, 0.7199], ["Gd", "2a", 0.1592, 0.1481, 0.6643], ["Gd", "2a", 0.3421, 0.7921, 0.3339], ["P", "2a", 0.0962, 0.6711, 0.1447], ["P", "2a", 0.1345, 0.7989, 0.5773], ["P", "2a", 0.3617, 0.1392, 0.4243], ["P", "2a", 0.4007, 0.2783, 0.8501], ["O", "2a", 0.0114, 0.2545, 0.499], ["O", "2a", 0.023, 0.154, 0.797], ["O", "2a", 0.0551, 0.6167, 0.0048], ["O", "2a", 0.1213, 0.9361, 0.6301], ["O", "2a", 0.1393, 0.8148, 0.1497], ["O", "2a", 0.1994, 0.7087, 0.6919], ["O", "2a", 0.2182, 0.8048, 0.4793], ["O", "2a", 0.2254, 0.6032, 0.2368], ["O", "2a", 0.2695, 0.3436, 0.76], ["O", "2a", 0.2782, 0.1281, 0.5208], ["O", "2a", 0.2926, 0.2261, 0.3079], ["O", "2a", 0.3672, 0.1317, 0.8341], ["O", "2a", 0.3826, 0.003, 0.3738], ["O", "2a", 0.435, 0.3186, 0.9941], ["O", "2a", 0.4785, 0.8068, 0.2033], ["O", "2a", 0.4957, 0.6923, 0.4991]], "relaxed_in": "r²SCAN", "starting_structure": "a measured one from the Crystallography Open Database"}, "values": {"filled_shells": {"Cs 5p": {"electrons_per_atom": 5.9, "centre_eV": -6.58, "lower_mark_eV": -7.1, "upper_mark_eV": -5.6}, "Gd 5d": {"electrons_per_atom": 1.2, "centre_eV": -3.3, "lower_mark_eV": -6.8, "upper_mark_eV": -0.6}, "Gd 4f": {"electrons_per_atom": 7.1, "centre_eV": -2.24, "lower_mark_eV": -2.6, "upper_mark_eV": -1.7}, "P 3p": {"electrons_per_atom": 1.1, "centre_eV": -4.47, "lower_mark_eV": -5.7, "upper_mark_eV": -2.7}, "O 2p": {"electrons_per_atom": 5.1, "centre_eV": -2.19, "lower_mark_eV": -5.5, "upper_mark_eV": -0.2}}, "shares_within_0.3_eV_of_the_valence_band_top_percent": {"O 2p": 96, "Gd 4f": 1, "Gd 5d": 1, "the rest": 2}, "shares_within_0.3_eV_of_the_conduction_band_bottom_percent": {"Gd 4f": 97, "O 2p": 1, "the rest": 2}, "shares_of_the_highest_filled_state_percent": {"O 2p": 97, "Gd 4f": 1, "the rest": 2}, "shares_of_the_lowest_empty_state_percent": {"Gd 4f": 99, "the rest": 1}, "other_spins_edge_below_the_valence_band_top_eV": 0.03, "other_spins_edge_above_the_conduction_band_bottom_eV": 0.46, "top_and_bottom_have_opposite_spins": true}, "ground_state": {"method": "r²SCAN", "program": "our DFT code", "energy_above_hull_meV_per_atom": 0, "magnetic_order": "ferromagnetic", "kind_of_order_is_decided_in_this_method": false}, "notes_on_the_results": {"notes": ["The highest energy at which Cs 5p holds most of the states is −6.01 eV, and the next band begins 0.85 eV above that.", "The remaining notes are on the crystal's structure and ground state.", "The magnetic order is undecided, since the lowest states are too close to rank with confidence."]}, "run_times": {"this_property": ["Our DFT code, r²SCAN single point with density of states (56 atoms, 3×3×3 k-mesh, 6×6×6 k-mesh for the density of states, spin-polarised): 26 min on 16 vCPUs (AMD EPYC)."]}}